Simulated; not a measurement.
{"formula": "Pd2AlSn", "space_group": "P4/mmm", "property": "relaxed structure and formation energy", "method": {"name": "r²SCAN", "program": "dft", "known_error": "On alloys and other crystals with few anions or none in our tests, it missed measured formation enthalpies by 0.05 eV per atom and volumes by 1.5% on average. Its competing phases and elements may have used any of our builds. Put on one zero, their energies agreed within 0.13 meV per atom in nine of ten, but about one magnetic run in fifty ended in another state."}, "notes": ["A learned potential took the relaxation's first steps, and DFT finished it. No distortion of lower symmetry was looked for, except any that an order of spins or orbitals brings, so the crystal may be unstable against one.", "The values with spin–orbit coupling rest on a further run, with no atom moved. All the others leave it out.", "The hull is built from a list of measured and predicted phases of these elements, in the same method. Most of those were relaxed by a learned potential and then loosely by DFT, which in a few left the potential's cell as it was.", "In our tests the cohesive energies of 22 transition metals missed by 0.4 eV per atom on average, and a compound carries its elements' errors in proportion.", "The states at the Fermi level are averaged over about 0.1 eV.", "The formation energy is relative to fcc Pd (ferromagnetic in r²SCAN, unlike the real metal; the moments lower that metal by about 10 meV per Pd atom), fcc Al and grey Sn.", "Our list of phases has no other structure of this formula, so none was compared.", "r²SCAN puts grey tin, the reference for Sn, about 0.1 eV per atom too far below white tin, the metal (against the real difference in Mehl et al., arXiv:2010.07168). So a metal's formation energy can be about 0.1 eV too high for each Sn atom, as our fit to measured intermetallics also finds, with a wide scatter. That changes its energy above the hull only where elemental Sn is a competing phase."], "values": {"formation_energy_eV_per_atom": -0.603, "energy_above_hull_meV_per_atom": 112, "cohesive_energy_eV_per_atom": 4.37, "band_gap_eV": 0.0, "states_at_fermi_level_per_eV_per_atom": 0.25, "unenhanced_sommerfeld_coefficient_mJ_per_K2_per_mol_of_atoms": 0.58, "density_g_per_cm3": 9.1, "volume_Å3_per_atom": 16.36, "magnetic_order": "none", "formation_energy_with_spin_orbit_eV_per_atom": -0.597, "band_gap_with_spin_orbit_eV": 0.0, "states_at_fermi_level_with_spin_orbit_per_eV_per_atom": 0.25, "dimensions_of_bonding": 3, "is_polar": false, "nearest_neighbours_Å": {"Pd–Al": 2.63, "Pd–Sn": 2.94}, "neighbours": {"Pd": "4 Al at 2.63 Å, 5 Pd (1 at 2.86 and 4 at 3.11 Å) and 4 Sn at 2.94 Å", "Al": "8 Pd at 2.63 Å [cube]", "Sn": "8 Pd at 2.94 Å and 4 Sn at 3.11 Å"}, "shortest_distances_of_other_pairs_Å": {"Al–Al": 3.11, "Al–Sn": 3.38}, "lowest_mixture_of_other_formulas": [{"formula": "PdAl", "space_group": "P2_13", "share_of_atoms": 0.5, "formation_energy_eV_per_atom": -0.926, "structure_is_from": "the Materials Project"}, {"formula": "PdSn", "space_group": "Pnma", "share_of_atoms": 0.5, "formation_energy_eV_per_atom": -0.503, "structure_is_from": "the Materials Project"}], "energy_above_that_mixture_meV_per_atom": 112}, "structure": {"cell": {"a": 3.113, "c": 6.751}, "sites": [["Pd", "2g", 0, 0, 0.212], ["Al", "1c", 0.5, 0.5, 0], ["Sn", "1d", 0.5, 0.5, 0.5]], "relaxed_in": "r²SCAN", "before_relaxation": {"source": "a calculated one from the Alexandria database", "space_group": "P4/mmm", "cell": {"a": 3.135, "c": 6.854}, "sites": [["Pd", "2g", 0, 0, 0.21], ["Al", "1c", 0.5, 0.5, 0], ["Sn", "1d", 0.5, 0.5, 0.5]]}}, "notes_on_the_results": {"notes": ["No lower state came from starting with parallel spins."]}, "run_times": {"relaxation_and_ground_state": ["The learned potential PET-MAD, first guess at the structure, which DFT may not use (4 atoms): 8 s on 4 vCPUs (AMD EPYC).", "r²SCAN single point, 4 runs (4 atoms): from 7 s (486 k-points, light settings) to 10 s (486 k-points, spin-polarised, light settings) on 4 vCPUs (Intel Xeon), summing to 34 s.", "r²SCAN relaxation (4 atoms, 576 k-points, 6 steps): 16 s on 4 vCPUs (Intel Xeon).", "r²SCAN relaxation (4 atoms, 3,150 k-points, 6 steps): 8 s on 16 vCPUs (Intel Xeon).", "r²SCAN single point with band energies (4 atoms, 648 k-points, bands at 288 k-points): 11 s on 4 vCPUs (Intel Xeon).", "r²SCAN single point with density of states (4 atoms, 1,944 k-points): 14 s on 4 vCPUs (Intel Xeon).", "r²SCAN+SOC single point with density of states (4 atoms, 1,944 k-points): 16 s on 16 vCPUs (Intel Xeon).", "Together these used 12 vCPU-minutes."]}}